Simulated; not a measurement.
{"series": "recombinative desorption, as the cover of the other sites changes (reaction: Br* + H* → HBr(g); crystal: Ge; face: (001)-2×1; at facing atoms of two dimer rows (Ge–Br and Ge–H))", "what_changes": "the cover of the other sites", "about": "These values are gathered from the members' own records, and the series may have further members that aren't given here. A pair of members is compared in the methods that have both. The methods disagree on it if two put it in opposite orders, each by more than any stated margin, and it's otherwise too close to tell if one is within that margin. Signs are counted likewise. A percentage is null where the mean size is within the margin. Agreement between methods doesn't show that they're right.", "quantities": [{"quantity": "the largest rise on the whole way from the reactants to the products, any desorption included, in eV", "methods_and_checks": ["Plane-wave PAW DFT on slabs in the DFT code, with no zero-point terms. A learned potential proposed the structures, r²SCAN+rVV10 converged them, and any other method is a single point on those. This sort of step missed our check against measurements. Against 6 measured barriers to the desorption of H₂ from Si, Ge and diamond, and of HCl and HBr from Ge, with zero-point terms added and the lowest of our mechanisms for each, r²SCAN+rVV10 was off by 0.33 eV on average (15% of their mean size), and too high in 4. On the same structures the error was 0.34 eV (15%) in HSE06-D3(BJ), 0.43 eV (19%) in rev-vdW-DF2, 0.49 eV (21%) in RPBE. Of 8 differences over 0.3 eV between those cases, r²SCAN+rVV10 had the right sign in 8, and was off by 0.63 eV (39%) on average. Most of the references rest on desorption peaks with an assumed prefactor, and are uncertain by about 15%. The largest misses, on diamond, are each for one mechanism. RPBE has no dispersion term, so can put a state that dispersion binds, as it does a large adsorbed molecule, far too high. The methods' agreement is therefore also counted without it."], "members": [{"member": "H", "note": "Its own record lists a doubt.", "r²SCAN+rVV10": 2.58, "HSE06-D3(BJ)": 2.65, "rev-vdW-DF2": 2.38, "RPBE": 2.11}, {"member": "none", "note": "No saddle was found.", "r²SCAN+rVV10": 1.83, "HSE06-D3(BJ)": 1.79, "rev-vdW-DF2": 1.51, "RPBE": 1.15}], "agreement": {"margin": 0.03, "all methods but RPBE": {"on_each_member's_sign": {"agree": 2, "disagree": 0}, "on_each_pair's_order": {"agree": 1, "disagree": 0}}, "all methods": {"on_each_member's_sign": {"agree": 2, "disagree": 0}, "on_each_pair's_order": {"agree": 1, "disagree": 0}}, "HSE06-D3(BJ) against r²SCAN+rVV10": {"on_each_member's_sign": {"agree": 2, "disagree": 0}, "on_each_pair's_order": {"agree": 1, "disagree": 0}, "mean_difference": 0.015, "mean_absolute_difference_as_percent_of_the_mean_size": 2.5, "mean_absolute_difference_in_changes_between_members_as_percent_of_their_mean_size": 14.7}, "rev-vdW-DF2 against r²SCAN+rVV10": {"on_each_member's_sign": {"agree": 2, "disagree": 0}, "on_each_pair's_order": {"agree": 1, "disagree": 0}, "mean_difference": -0.26, "mean_absolute_difference_as_percent_of_the_mean_size": 11.8, "mean_absolute_difference_in_changes_between_members_as_percent_of_their_mean_size": 16.0}, "RPBE against r²SCAN+rVV10": {"on_each_member's_sign": {"agree": 2, "disagree": 0}, "on_each_pair's_order": {"agree": 1, "disagree": 0}, "mean_difference": -0.575, "mean_absolute_difference_as_percent_of_the_mean_size": 26.1, "mean_absolute_difference_in_changes_between_members_as_percent_of_their_mean_size": 28.0}}}, {"quantity": "the reaction energy, in eV", "methods_and_checks": ["Plane-wave PAW DFT on slabs in the DFT code, with no zero-point terms. A learned potential proposed the structures, r²SCAN+rVV10 converged them, and any other method is a single point on those. This sort of step missed our check against measurements. Against 6 measured barriers to the desorption of H₂ from Si, Ge and diamond, and of HCl and HBr from Ge, with zero-point terms added and the lowest of our mechanisms for each, r²SCAN+rVV10 was off by 0.33 eV on average (15% of their mean size), and too high in 4. On the same structures the error was 0.34 eV (15%) in HSE06-D3(BJ), 0.43 eV (19%) in rev-vdW-DF2, 0.49 eV (21%) in RPBE. Of 8 differences over 0.3 eV between those cases, r²SCAN+rVV10 had the right sign in 8, and was off by 0.63 eV (39%) on average. Most of the references rest on desorption peaks with an assumed prefactor, and are uncertain by about 15%. The largest misses, on diamond, are each for one mechanism. RPBE has no dispersion term, so can put a state that dispersion binds, as it does a large adsorbed molecule, far too high. The methods' agreement is therefore also counted without it."], "members": [{"member": "H", "note": "Its own record lists a doubt.", "r²SCAN+rVV10": 2.58, "HSE06-D3(BJ)": 2.65, "rev-vdW-DF2": 2.38, "RPBE": 2.06}, {"member": "none", "r²SCAN+rVV10": 1.83, "HSE06-D3(BJ)": 1.79, "rev-vdW-DF2": 1.51, "RPBE": 1.15}], "agreement": {"margin": 0.03, "all methods but RPBE": {"on_each_member's_sign": {"agree": 2, "disagree": 0}, "on_each_pair's_order": {"agree": 1, "disagree": 0}}, "all methods": {"on_each_member's_sign": {"agree": 2, "disagree": 0}, "on_each_pair's_order": {"agree": 1, "disagree": 0}}, "HSE06-D3(BJ) against r²SCAN+rVV10": {"on_each_member's_sign": {"agree": 2, "disagree": 0}, "on_each_pair's_order": {"agree": 1, "disagree": 0}, "mean_difference": 0.015, "mean_absolute_difference_as_percent_of_the_mean_size": 2.5, "mean_absolute_difference_in_changes_between_members_as_percent_of_their_mean_size": 14.7}, "rev-vdW-DF2 against r²SCAN+rVV10": {"on_each_member's_sign": {"agree": 2, "disagree": 0}, "on_each_pair's_order": {"agree": 1, "disagree": 0}, "mean_difference": -0.26, "mean_absolute_difference_as_percent_of_the_mean_size": 11.8, "mean_absolute_difference_in_changes_between_members_as_percent_of_their_mean_size": 16.0}, "RPBE against r²SCAN+rVV10": {"on_each_member's_sign": {"agree": 2, "disagree": 0}, "on_each_pair's_order": {"agree": 1, "disagree": 0}, "mean_difference": -0.6, "mean_absolute_difference_as_percent_of_the_mean_size": 27.2, "mean_absolute_difference_in_changes_between_members_as_percent_of_their_mean_size": 21.3}}}]}